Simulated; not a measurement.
{"material": "amorphous Al₅₀Si₅₀ oxynitride with 28% N", "family": "silicate glasses and oxynitrides", "design": {"base": "Si", "second": "Al", "second_percent": 50, "third": null, "third_percent": 0, "fourth": null, "fourth_percent": 0, "nitrogen": 28}, "nominal_atomic_percent": {"Al": 19.72, "N": 16.96, "O": 43.6, "Si": 19.72}, "method": "One cell of this glass, which learned potentials quenched from the melt and DFT then relaxed. One cell's values scatter about the glass's. Springs kept the hot anions from pairing. So fast a quench leaves more disorder than a real glass has, and the composition may really crystallise or unmix. VASP then calculated the cells in r²SCAN+rVV10 at one k-point, without spin. A cell counts as relaxed if no force is over 0.15 eV/Å. A learned potential proposes how the ions follow a strain or a field, and directions in which it slides are pinned. That can leave one cell's modulus a fifth too high. The moduli are Voigt's averages, an upper bound. Neighbours are counted within 1.32 times the cation's usual distance to its three nearest anions, and their means are over the cations. The mean bond length averages each kind of bond's median. The formation energy is from the elements' crystals and molecules, whose runs had their own cutoff and k-meshes, with no correction. The electrons' responses are plain r²SCAN's. The spectrum is of independent electrons on a finer mesh, with the empty bands raised by HSE06's shift. Tauc's line is fitted where α is 30,000 to 200,000 per cm, and no gap is given where it ends well below the cells' lowest transitions. The index is at 633 nm, from ε∞ in a finite field, with that spectrum's dispersion.", "check_against_measurements": {"summary": "Against measurements on dense films and bulk glasses of oxides and oxynitrides, this method's mean error, and its root-mean-square error in a change, were: density 1% low and 5% (45 cases); Young's modulus 18% low and 21% (29 cases); index 1% high and 3% (34 cases); dielectric constant κ 3% low and 37% (76 cases); Tauc gap 13% low and 23% (31 cases, and 1 with no value). Over amorphous materials of all sorts, they were 1% high and 2% for 50 bond lengths, and 1% high and 13% for 53 coordination numbers. No formation energy or thermal conductivity was compared.", "properties": {"density": {"bar": "met", "least_change_taken_as_resolved": "12%"}, "Young's modulus": {"bar": "missed, with an error in a change of 21% (23% among films), against a bar of 11% and 64% for predicting no change", "least_change_taken_as_resolved": "26%"}, "refractive index": {"bar": "missed, with an error in a change of 4.1% among films, against a bar of 3.5% and 19% for predicting no change", "least_change_taken_as_resolved": "7%"}, "dielectric constant κ": {"bar": "missed, with an error in a change of 37% (45% among films), against a bar of 15% and 90% for predicting no change", "least_change_taken_as_resolved": "45%"}, "Tauc gap": {"bar": "missed, with an error in a change of 23%, against a bar of 9% and 39% for predicting no change", "least_change_taken_as_resolved": "26%"}, "mean bond length": {"bar": "missed, with an error in a change of 2.7% among films, against a bar of 2% and 22% for predicting no change", "least_change_taken_as_resolved": "4%"}, "mean coordination number": {"bar": "missed, with an error in a change of 13% (15% among films), against a bar of 10% and 69% for predicting no change", "least_change_taken_as_resolved": "17%"}}}, "atoms_in_the_cell": {"Al": 19, "N": 17, "O": 43, "Si": 20}, "density_g_per_cm3": 2.909, "youngs_modulus_gpa": 155.096, "mean_coordination": 4.154, "mean_bond_length_angstrom": 1.76, "formation_energy_ev_per_atom": -2.493, "static_dielectric_constant": 7.376, "refractive_index": 1.729, "tauc_gap_ev": 5.595, "bulk_modulus_gpa": 105.294, "shear_modulus_gpa": 61.816, "electronic_dielectric_constant": 2.936, "hse06_gap_between_levels_at_gamma_ev": 4.201, "failures": [], "structure_from_the_learned_potential": {"cubic_cell_side_angstrom": 10.463, "positions_angstrom": {"Al": [[2.822, 1.56, 7.833], [0.516, 8.344, 8.941], [7.072, 6.673, 9.589], [6.985, 5.661, 7.073], [9.452, 3.107, 3.029], [7.684, 0.94, 8.488], [7.835, 5.697, 1.804], [1.069, 8.329, 3.982], [4.819, 8.725, 4.074], [1.188, 1.1, 0.028], [5.232, 7.791, 6.988], [9.79, 5.439, 7.616], [0.986, 5.187, 4.786], [6.177, 2.766, 5.749], [4.933, 9.893, 1.659], [4.564, 5.511, 4.993], [0.217, 2.195, 7.737], [7.603, 8.31, 2.09], [9.999, 10.321, 7.052]], "N": [[4.116, 2.592, 8.67], [6.033, 5.411, 2.259], [0.891, 9.066, 7.362], [3.412, 0.111, 6.891], [6.105, 1.354, 7.216], [0.237, 1.218, 6.142], [8.632, 9.74, 1.88], [8.134, 5.415, 8.597], [5.692, 9.299, 5.76], [7.22, 2.699, 9.175], [2.696, 5.015, 8.909], [9.91, 1.411, 3.387], [1.911, 2.851, 0.159], [4.551, 3.732, 0.546], [8.621, 5.485, 5.854], [1.967, 7.876, 2.432], [10.454, 3.615, 4.619]], "O": [[6.048, 3.979, 7.123], [9.402, 1.087, 8.268], [5.711, 6.397, 5.97], [4.218, 7.008, 3.901], [10.176, 9.343, 4.099], [8.06, 4.509, 0.602], [8.106, 4.288, 3.198], [2.123, 1.568, 4.31], [9.964, 1.063, 0.424], [3.534, 7.951, 7.264], [8.087, 7.941, 5.41], [5.621, 4.061, 4.515], [4.049, 10.23, 3.332], [3.581, 6.034, 1.412], [8.311, 6.904, 3.123], [6.342, 2.627, 2.368], [1.412, 1.095, 8.739], [1.881, 3.031, 7.256], [0.341, 6.533, 8.692], [3.859, 2.331, 2.687], [9.668, 3.648, 7.215], [5.088, 0.925, 0.85], [2.386, 8.744, 5.08], [9.973, 3.639, 9.617], [1.032, 5.445, 0.486], [10.378, 3.795, 1.839], [8.209, 9.907, 6.97], [5.996, 8.828, 2.683], [5.529, 6.026, 10.067], [3.503, 4.777, 6.135], [4.024, 8.714, 0.837], [1.073, 5.385, 6.593], [4.819, 1.518, 5.066], [1.934, 7.743, 10.04], [7.804, 10.343, 4.338], [7.616, 10.367, 9.9], [0.079, 6.75, 4.474], [7.681, 7.193, 0.721], [7.87, 2.79, 5.343], [1.854, 10.136, 0.773], [2.375, 5.4, 3.754], [9.826, 9.022, 9.952], [6.563, 7.36, 8.029]], "Si": [[5.78, 2.751, 8.291], [8.876, 6.757, 4.681], [0.521, 1.812, 4.663], [6.482, 4.055, 3.103], [0.582, 3.864, 0.431], [9.171, 10.377, 3.347], [2.426, 8.669, 0.964], [2.465, 9.085, 6.697], [9.015, 10.218, 0.269], [9.082, 3.778, 5.688], [8.285, 3.963, 9.587], [3.617, 1.294, 3.863], [3.285, 3.532, 9.851], [4.981, 0.363, 6.373], [7.494, 9.427, 5.62], [2.388, 4.587, 7.247], [2.971, 6.567, 2.795], [4.977, 2.381, 1.489], [1.651, 6.131, 9.659], [4.991, 5.34, 0.935]]}}, "structure_relaxed_by_dft": {"cubic_cell_side_angstrom": 10.452, "positions_angstrom": {"Al": [[2.804, 1.561, 7.824], [0.514, 8.337, 8.928], [7.077, 6.673, 9.575], [6.98, 5.655, 7.067], [9.448, 3.109, 3.024], [7.672, 0.929, 8.476], [7.838, 5.688, 1.802], [1.079, 8.323, 3.982], [4.779, 8.708, 4.075], [1.182, 1.105, 0.034], [5.226, 7.78, 6.993], [9.788, 5.436, 7.616], [0.991, 5.181, 4.782], [6.166, 2.759, 5.744], [4.941, 9.875, 1.654], [4.563, 5.498, 4.987], [0.201, 2.208, 7.748], [7.586, 8.293, 2.094], [9.987, 10.319, 7.053]], "N": [[4.112, 2.582, 8.652], [6.037, 5.402, 2.251], [0.879, 9.044, 7.334], [3.399, 0.111, 6.885], [6.098, 1.349, 7.206], [0.226, 1.234, 6.149], [8.612, 9.732, 1.878], [8.131, 5.414, 8.585], [5.68, 9.287, 5.754], [7.223, 2.695, 9.158], [2.702, 5.016, 8.904], [9.888, 1.414, 3.392], [1.919, 2.851, 0.159], [4.568, 3.721, 0.532], [8.607, 5.479, 5.842], [1.973, 7.871, 2.424], [10.443, 3.613, 4.617]], "O": [[6.041, 3.979, 7.118], [9.388, 1.088, 8.273], [5.702, 6.387, 5.97], [4.211, 6.981, 3.891], [10.177, 9.337, 4.089], [8.076, 4.498, 0.605], [8.105, 4.288, 3.199], [2.116, 1.558, 4.311], [9.946, 1.066, 0.431], [3.528, 7.939, 7.274], [8.083, 7.934, 5.41], [5.614, 4.054, 4.514], [4.045, 10.225, 3.32], [3.579, 6.019, 1.391], [8.307, 6.897, 3.122], [6.344, 2.618, 2.369], [1.403, 1.091, 8.737], [1.864, 3.039, 7.271], [0.342, 6.528, 8.689], [3.855, 2.341, 2.682], [9.642, 3.645, 7.21], [5.081, 0.919, 0.846], [2.419, 8.732, 5.064], [9.983, 3.642, 9.591], [1.032, 5.45, 0.488], [10.381, 3.783, 1.836], [8.189, 9.908, 6.971], [5.975, 8.795, 2.687], [5.538, 6.014, 10.042], [3.482, 4.765, 6.111], [4.028, 8.709, 0.811], [1.059, 5.386, 6.593], [4.804, 1.518, 5.061], [1.93, 7.751, 10.029], [7.794, 10.33, 4.334], [7.59, 10.347, 9.89], [0.088, 6.751, 4.478], [7.675, 7.184, 0.721], [7.858, 2.781, 5.337], [1.856, 10.141, 0.79], [2.358, 5.381, 3.727], [9.81, 9.015, 9.937], [6.571, 7.367, 8.021]], "Si": [[5.776, 2.75, 8.288], [8.875, 6.752, 4.679], [0.512, 1.809, 4.665], [6.479, 4.05, 3.103], [0.595, 3.863, 0.431], [9.161, 10.367, 3.34], [2.43, 8.67, 0.964], [2.46, 9.071, 6.691], [8.994, 10.209, 0.272], [9.071, 3.771, 5.679], [8.284, 3.96, 9.574], [3.609, 1.297, 3.851], [3.29, 3.524, 9.838], [4.968, 0.361, 6.369], [7.478, 9.417, 5.616], [2.382, 4.593, 7.245], [2.965, 6.549, 2.776], [4.979, 2.377, 1.485], [1.661, 6.135, 9.654], [4.999, 5.332, 0.926]]}}, "run_times": ["melt and quench on the learned potential PET-MAD-S 1.6 (with VASP's single points, to correct its pressure), 6 runs (99 to 101 atoms): 4,820 to 10,367 s each on 4 vCPUs (AMD EPYC, Intel Xeon).", "r²SCAN+rVV10 relaxation in VASP, 6 runs (99 to 101 atoms): 180 to 293 s each on 16 vCPUs (AMD EPYC, Intel Xeon).", "r²SCAN response to a field in VASP, 4 runs (99 to 101 atoms): 464 to 1,090 s each on 16 vCPUs (AMD EPYC, Intel Xeon).", "r²SCAN+rVV10 force constants in VASP, 4 runs (99 to 101 atoms): 348 to 818 s each on 16 vCPUs (AMD EPYC, Intel Xeon).", "r²SCAN+rVV10 elastic constants in VASP, 6 runs (99 to 101 atoms): 590 to 1,012 s each on 16 vCPUs (AMD EPYC, Intel Xeon).", "HSE06 levels in VASP, 4 runs (99 to 101 atoms): 73 to 134 s each on 16 vCPUs (AMD EPYC, Intel Xeon).", "r²SCAN optical spectrum in VASP, 4 runs (99 to 101 atoms): 412 to 694 s each on 16 vCPUs (AMD EPYC)."]}